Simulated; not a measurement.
{"material": "amorphous Si₅₃Y₂₄Sr₁₇La₆ oxynitride with 18% N", "family": "silicate glasses and oxynitrides", "design": {"base": "Si", "second": "Sr", "second_percent": 17, "third": "Y", "third_percent": 24, "fourth": "La", "fourth_percent": 6, "nitrogen": 18}, "nominal_atomic_percent": {"La": 2.36, "N": 10.92, "O": 49.73, "Si": 20.86, "Sr": 6.69, "Y": 9.44}, "method": "One cell of this glass, which learned potentials quenched from the melt and DFT then relaxed. One cell's values scatter about the glass's. Springs kept the hot anions from pairing. So fast a quench leaves more disorder than a real glass has, and the composition may really crystallise or unmix. VASP then calculated the cells in r²SCAN+rVV10 at one k-point, without spin. A cell counts as relaxed if no force is over 0.15 eV/Å. A learned potential proposes how the ions follow a strain or a field, and directions in which it slides are pinned. That can leave one cell's modulus a fifth too high. The moduli are Voigt's averages, an upper bound. Neighbours are counted within 1.32 times the cation's usual distance to its three nearest anions, and their means are over the cations. The mean bond length averages each kind of bond's median. The formation energy is from the elements' crystals and molecules, whose runs had their own cutoff and k-meshes, with no correction. The electrons' responses are plain r²SCAN's. The spectrum is of independent electrons on a finer mesh, with the empty bands raised by HSE06's shift. Tauc's line is fitted where α is 30,000 to 200,000 per cm, and no gap is given where it ends well below the cells' lowest transitions. The index is at 633 nm, from ε∞ in a finite field, with that spectrum's dispersion.", "check_against_measurements": {"summary": "Against measurements on dense films and bulk glasses of oxides and oxynitrides, this method's mean error, and its root-mean-square error in a change, were: density 1% low and 5% (45 cases); Young's modulus 18% low and 21% (29 cases); index 1% high and 3% (34 cases); dielectric constant κ 3% low and 37% (76 cases); Tauc gap 13% low and 23% (31 cases, and 1 with no value). Over amorphous materials of all sorts, they were 1% high and 2% for 50 bond lengths, and 1% high and 13% for 53 coordination numbers. No formation energy or thermal conductivity was compared.", "properties": {"density": {"bar": "met", "least_change_taken_as_resolved": "12%"}, "Young's modulus": {"bar": "missed, with an error in a change of 21% (23% among films), against a bar of 11% and 64% for predicting no change", "least_change_taken_as_resolved": "26%"}, "refractive index": {"bar": "missed, with an error in a change of 4.1% among films, against a bar of 3.5% and 19% for predicting no change", "least_change_taken_as_resolved": "7%"}, "dielectric constant κ": {"bar": "missed, with an error in a change of 37% (45% among films), against a bar of 15% and 90% for predicting no change", "least_change_taken_as_resolved": "57%"}, "Tauc gap": {"bar": "missed, with an error in a change of 23%, against a bar of 9% and 39% for predicting no change", "least_change_taken_as_resolved": "26%"}, "mean bond length": {"bar": "missed, with an error in a change of 2.7% among films, against a bar of 2% and 22% for predicting no change", "least_change_taken_as_resolved": "4%"}, "mean coordination number": {"bar": "missed, with an error in a change of 13% (15% among films), against a bar of 10% and 69% for predicting no change", "least_change_taken_as_resolved": "17%"}}}, "atoms_in_the_cell": {"La": 2, "N": 11, "O": 49, "Si": 21, "Sr": 7, "Y": 9}, "density_g_per_cm3": 3.893, "youngs_modulus_gpa": 106.286, "mean_coordination": 5.282, "mean_bond_length_angstrom": 2.141, "formation_energy_ev_per_atom": -2.975, "static_dielectric_constant": 10.079, "refractive_index": 1.795, "tauc_gap_ev": 4.928, "bulk_modulus_gpa": 80.592, "shear_modulus_gpa": 41.511, "electronic_dielectric_constant": 3.149, "hse06_gap_between_levels_at_gamma_ev": 4.416, "failures": [], "structure_from_the_learned_potential": {"cubic_cell_side_angstrom": 11.145, "positions_angstrom": {"La": [[6.603, 7.797, 2.767], [4.137, 5.129, 1.111]], "N": [[4.299, 3.248, 4.421], [3.514, 0.229, 1.172], [9.275, 1.98, 7.635], [0.271, 4.076, 4.29], [9.744, 6.089, 4.774], [2.118, 9.515, 10.727], [9.765, 1.466, 10.364], [7.117, 5.946, 9.438], [2.897, 5.332, 3.42], [5.169, 9.385, 2.026], [4.513, 5.453, 6.068]], "O": [[7.294, 1.447, 0.922], [9.496, 9.618, 0.858], [2.204, 6.534, 0.228], [10.827, 5.812, 0.28], [9.446, 2.399, 5.02], [1.184, 8.434, 8.33], [7.34, 9.927, 3.978], [1.45, 0.519, 6.313], [2.844, 10.613, 8.383], [9.718, 11.019, 3.399], [8.223, 5.492, 2.232], [5.552, 8.135, 9.419], [5.144, 8.911, 5.178], [0.743, 7.0, 2.676], [8.131, 9.955, 9.638], [0.626, 1.655, 3.589], [9.988, 8.123, 10.0], [6.724, 3.078, 3.088], [7.21, 1.214, 9.206], [5.393, 6.913, 0.479], [4.363, 2.835, 1.859], [7.575, 7.984, 0.102], [3.505, 2.971, 10.317], [7.429, 7.238, 5.011], [1.198, 9.857, 1.925], [2.873, 7.97, 3.933], [3.392, 10.466, 3.82], [1.458, 4.668, 9.729], [5.293, 0.833, 3.3], [0.052, 5.045, 6.983], [2.764, 9.494, 6.061], [0.891, 0.779, 0.378], [4.165, 0.726, 6.463], [8.967, 7.437, 7.117], [8.656, 0.025, 5.837], [1.545, 4.147, 1.229], [6.936, 1.995, 5.941], [0.351, 10.813, 9.179], [6.042, 3.923, 11.008], [5.944, 3.676, 8.338], [1.107, 2.151, 9.262], [1.247, 6.462, 5.234], [5.434, 5.672, 3.354], [9.621, 8.907, 5.033], [5.52, 10.802, 10.099], [6.576, 10.249, 7.58], [8.253, 3.569, 9.724], [2.699, 3.526, 7.78], [9.726, 2.945, 2.402]], "Si": [[2.825, 11.007, 6.796], [1.2, 5.255, 0.109], [8.814, 10.248, 4.447], [4.395, 10.761, 2.509], [1.98, 10.748, 0.813], [10.534, 2.675, 3.815], [8.962, 7.39, 5.497], [0.196, 1.056, 10.069], [8.512, 1.674, 6.197], [6.425, 7.142, 10.357], [8.665, 2.012, 9.192], [11.12, 5.377, 5.401], [8.801, 8.923, 10.734], [5.237, 2.494, 3.221], [6.781, 10.772, 9.083], [2.307, 3.275, 9.331], [4.302, 5.068, 4.437], [1.94, 6.665, 3.737], [1.664, 9.741, 9.11], [3.636, 9.122, 4.739], [6.735, 4.324, 9.545]], "Sr": [[7.439, 4.731, 4.62], [0.844, 10.443, 4.194], [9.671, 5.881, 8.936], [0.446, 2.578, 6.846], [6.084, 7.448, 7.072], [9.908, 9.568, 7.761], [2.297, 6.199, 7.474]], "Y": [[2.231, 3.159, 3.096], [7.774, 3.566, 1.262], [0.538, 8.149, 0.648], [4.424, 9.172, 11.091], [5.173, 1.656, 11.115], [4.655, 3.154, 6.736], [10.3, 5.387, 2.532], [9.224, 0.62, 1.329], [6.067, 11.004, 5.573]]}}, "structure_relaxed_by_dft": {"cubic_cell_side_angstrom": 11.115, "positions_angstrom": {"La": [[6.586, 7.76, 2.762], [4.126, 5.116, 1.119]], "N": [[4.309, 3.247, 4.408], [3.492, 0.25, 1.188], [9.253, 2.016, 7.615], [0.289, 4.045, 4.293], [9.721, 6.057, 4.754], [2.097, 9.498, 10.711], [9.725, 1.472, 10.352], [7.113, 5.939, 9.404], [2.887, 5.306, 3.401], [5.144, 9.355, 2.015], [4.5, 5.449, 6.05]], "O": [[7.27, 1.449, 0.907], [9.468, 9.58, 0.875], [2.217, 6.518, 0.239], [10.793, 5.812, 0.264], [9.414, 2.385, 4.999], [1.174, 8.412, 8.298], [7.329, 9.903, 3.955], [1.412, 0.466, 6.318], [2.847, 10.577, 8.379], [9.709, 11.005, 3.408], [8.22, 5.499, 2.205], [5.521, 8.116, 9.38], [5.15, 8.876, 5.14], [0.73, 6.984, 2.668], [8.108, 9.94, 9.607], [0.642, 1.624, 3.591], [9.964, 8.112, 9.961], [6.731, 3.075, 3.064], [7.18, 1.219, 9.166], [5.377, 6.884, 0.468], [4.368, 2.822, 1.849], [7.543, 7.977, 0.1], [3.493, 2.983, 10.291], [7.415, 7.219, 4.982], [1.191, 9.833, 1.944], [2.86, 7.959, 3.9], [3.39, 10.455, 3.832], [1.455, 4.668, 9.695], [5.296, 0.831, 3.298], [0.051, 5.025, 6.975], [2.781, 9.443, 6.06], [0.875, 0.78, 0.39], [4.137, 0.727, 6.44], [8.941, 7.404, 7.1], [8.622, 0.026, 5.837], [1.505, 4.133, 1.237], [6.907, 2.0, 5.922], [0.337, 10.786, 9.154], [6.022, 3.936, 10.992], [5.914, 3.661, 8.335], [1.097, 2.145, 9.233], [1.25, 6.444, 5.221], [5.427, 5.656, 3.335], [9.606, 8.885, 5.026], [5.494, 10.771, 10.077], [6.54, 10.217, 7.548], [8.227, 3.567, 9.719], [2.687, 3.507, 7.742], [9.713, 2.929, 2.394]], "Si": [[2.812, 10.959, 6.79], [1.197, 5.247, 0.109], [8.796, 10.227, 4.445], [4.38, 10.741, 2.506], [1.969, 10.726, 0.83], [10.519, 2.65, 3.809], [8.95, 7.358, 5.478], [0.183, 1.057, 10.05], [8.484, 1.68, 6.188], [6.408, 7.126, 10.316], [8.639, 2.017, 9.174], [11.096, 5.354, 5.389], [8.776, 8.905, 10.701], [5.244, 2.493, 3.212], [6.751, 10.746, 9.052], [2.293, 3.271, 9.297], [4.289, 5.056, 4.419], [1.935, 6.642, 3.72], [1.648, 9.716, 9.099], [3.637, 9.089, 4.72], [6.718, 4.326, 9.525]], "Sr": [[7.423, 4.708, 4.616], [0.835, 10.366, 4.206], [9.679, 5.859, 8.921], [0.463, 2.569, 6.802], [6.071, 7.441, 7.044], [9.892, 9.534, 7.728], [2.299, 6.213, 7.453]], "Y": [[2.238, 3.116, 3.078], [7.776, 3.574, 1.237], [0.517, 8.138, 0.656], [4.397, 9.132, 11.054], [5.164, 1.665, 11.08], [4.646, 3.15, 6.718], [10.293, 5.352, 2.511], [9.193, 0.615, 1.339], [6.038, 10.983, 5.542]]}}, "run_times": ["melt and quench on the learned potential PET-MAD-S 1.6 (with VASP's single points, to correct its pressure), 6 runs (99 to 104 atoms): 5,600 to 6,620 s each on 4 vCPUs (AMD EPYC).", "r²SCAN+rVV10 relaxation in VASP, 6 runs (99 to 104 atoms): 480 to 1,334 s each on 16 vCPUs (AMD EPYC).", "r²SCAN response to a field in VASP, 4 runs (99 to 104 atoms): 1,636 to 2,183 s each on 16 vCPUs (AMD EPYC, Intel Xeon).", "r²SCAN+rVV10 force constants in VASP, 4 runs (99 to 104 atoms): 671 to 975 s each on 16 vCPUs (AMD EPYC).", "r²SCAN+rVV10 elastic constants in VASP, 6 runs (99 to 104 atoms): 878 to 1,737 s each on 16 vCPUs (AMD EPYC, Intel Xeon).", "HSE06 levels in VASP, 4 runs (99 to 104 atoms): 270 to 319 s each on 16 vCPUs (AMD EPYC, Intel Xeon).", "r²SCAN optical spectrum in VASP, 4 runs (99 to 104 atoms): 535 to 1,151 s each on 16 vCPUs (AMD EPYC)."]}